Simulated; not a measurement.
{"formula": "Ti2Mn3Al", "space_group": "P6_3/mmc", "property": "relaxed structure and formation energy", "method": {"name": "r²SCAN", "program": "dft", "known_error": "On magnetic metals in our tests, it missed measured formation enthalpies by 0.08 eV per atom and volumes by 2% on average. Its competing phases and elements may have used any of our builds. Put on one zero, their energies agreed within 0.13 meV per atom in nine of ten, but about one magnetic run in fifty ended in another state."}, "notes": ["A learned potential took the relaxation's first steps, and DFT finished it. No distortion of lower symmetry was looked for, except any that an order of spins or orbitals brings, so the crystal may be unstable against one.", "In our tests the cohesive energies of 22 transition metals missed by 0.4 eV per atom on average, and a compound carries its elements' errors in proportion.", "The states at the Fermi level are averaged over about 0.1 eV.", "The formation energy is relative to ω-Ti (lower in r²SCAN than its usual form), antiferromagnetic δ-Mn (lower in r²SCAN than its usual form) and fcc Al.", "Our list of phases has no other structure of this formula, so none was compared.", "A non-collinear magnetic order, of which none was calculated, may be lower.", "r²SCAN can give a metal moments that are too large, or that the real one lacks, and can choose the wrong order."], "caution": "Some of these results are doubtful; see the notes after them.", "values": {"formation_energy_eV_per_atom": -0.21, "energy_above_hull_meV_per_atom": 50, "cohesive_energy_eV_per_atom": 3.98, "band_gap_eV": 0.0, "states_at_fermi_level_per_eV_per_atom": 0.78, "unenhanced_sommerfeld_coefficient_mJ_per_K2_per_mol_of_atoms": 1.83, "density_g_per_cm3": 5.44, "volume_Å3_per_atom": 14.64, "magnetic_order": "antiferromagnetic", "kind_of_order_is_decided_in_this_method": true, "net_moment_μB_per_formula_unit": 0.0, "dimensions_of_bonding": 3, "is_polar": false, "nearest_neighbours_Å": {"Mn–Mn": 2.41, "Mn–Al": 2.52, "Ti–Mn": 2.9}, "neighbours": {"Ti": "9 Mn (6 at 2.90 and 3 at 2.94 Å), 3 Al at 2.94 Å and 4 Ti (1 at 2.96 and 3 at 3.09 Å)", "Mn": "4 Mn (2 at 2.41 and 2 at 2.59 Å), 2 Al at 2.52 Å and 6 Ti (4 at 2.90 and 2 at 2.94 Å) [icosahedron]", "Al": "6 Mn at 2.52 Å and 6 Ti at 2.94 Å [icosahedron]"}, "lowest_mixture_of_other_formulas": [{"formula": "Mn2TiAl", "space_group": "Fm-3m", "share_of_atoms": 0.444, "formation_energy_eV_per_atom": -0.299, "structure_is_from": "the Materials Project"}, {"formula": "TiMn2", "space_group": "P6_3/mmc", "share_of_atoms": 0.333, "formation_energy_eV_per_atom": -0.134, "structure_is_from": "the Materials Project"}, {"formula": "Ti2MnAl", "space_group": "F-43m", "share_of_atoms": 0.222, "formation_energy_eV_per_atom": -0.368, "structure_is_from": "the Materials Project"}], "energy_above_that_mixture_meV_per_atom": 50}, "structure": {"cell": {"a": 4.994, "c": 8.134}, "sites": [["Ti", "4f", "1/3", "2/3", 0.0681], ["Mn", "6h", 0.8273, 0.6546, 0.25], ["Al", "2a", 0, 0, 0]], "relaxed_in": "r²SCAN", "before_relaxation": {"source": "a guess, made by putting other elements into a known structure and scaling its cell", "space_group": "P6_3/mmc", "cell": {"a": 4.889, "c": 8.082}, "sites": [["Ti", "4f", "1/3", "2/3", 0.065], ["Mn", "6h", 0.8292, 0.6584, 0.25], ["Al", "2a", 0, 0, 0]]}}, "notes_on_the_results": {"notes": ["The hull is built from a list of measured and predicted phases of these elements, in the same method. Most of those were relaxed by a learned potential and then loosely by DFT, which in a few left the potential's cell as it was. Where a further search of such a phase's structure and magnetic order ended lower and lowers the hull, that result counts.", "In its magnetic order, a distortion strains the crystal by up to 3.0% and shifts atoms by up to 0.04 Å, which is averaged out in the structure that is given."]}, "run_times": {"relaxation_and_ground_state": ["The learned potential PET-OMat, first guess at the structure, which DFT may not use (12 atoms): 10 s on 4 vCPUs (AMD EPYC).", "r²SCAN single point, 11 runs (12 atoms): from 8 s (320 k-points, light settings) to 39 s (320 k-points, spin-polarised, light settings) on 4 vCPUs (AMD EPYC), summing to 3.4 min.", "r²SCAN single point, 26 runs (spin-polarised): from 10 s (12 atoms, 245 k-points, light settings) to 31 s (24 atoms, 192 k-points, light settings) on 16 vCPUs (AMD EPYC), summing to 8.2 min.", "r²SCAN relaxation, 13 runs (12 atoms): from 7 s (320 k-points, 5 steps) to 2.4 min (320 k-points, spin-polarised, 7 steps) on 16 vCPUs, summing to 6.8 min.", "r²SCAN single point, 4 runs (12 atoms, spin-polarised, light settings): from 22 s (245 k-points) to 34 s (240 k-points) on 4 vCPUs (AMD EPYC), summing to 1.8 min.", "r²SCAN single point with band energies (12 atoms, 500 k-points, bands at 219 k-points, spin-polarised): 47 s on 16 vCPUs (AMD EPYC).", "Together these used 4.6 vCPU-hours."]}}